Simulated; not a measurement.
{"formula": "Ca3Ag2F8", "space_group": "P2/m", "property": "spin–orbit splittings at the band edges", "method": {"name": "r²SCAN with spin–orbit coupling", "program": "dft", "known_error": "In our tests on 11 semiconductors with no atom heavier than tellurium, r²SCAN's split-off energies were typically 5% under the measured ones (in Carrier and Wei, arXiv:cond-mat/0403409), while its gaps are usually too narrow, and its spin splittings have had only one test against measurement (Sakano et al., arXiv:1205.3005)."}, "notes": ["The bands, and so the gap, were made self-consistent with spin–orbit coupling, with no atom moved.", "The crystal has an inversion, which with time reversal keeps every level twofold, so no band's spins are split.", "Coordinates of k are in the reciprocal axes of the conventional cell.", "The remaining notes are on the crystal's structure and ground state.", "r²SCAN puts Cu's and Ag's filled d levels too high, so such a compound's gap is typically 1 to 2 eV too narrow, and can close."], "caution": "The crystal's structure or ground state is in some doubt; see the notes after the results.", "structure": {"cell": {"a": 6.743, "b": 3.617, "c": 11.989, "beta": 126.42}, "sites": [["Ag", "2m", 0.2427, 0, 0.6221], ["Ca", "1a", 0, 0, 0], ["Ca", "2n", 0.2108, 0.5, 0.3151], ["F", "2m", 0.0171, 0, 0.3229], ["F", "2m", 0.313, 0, 0.2316], ["F", "2n", 0.0833, 0.5, 0.9201], ["F", "2n", 0.3637, 0.5, 0.5464]], "relaxed_in": "r²SCAN", "starting_structure": "a calculated one from the Alexandria database"}, "values": {"r²SCAN_gap_without_the_coupling_eV": 2.65, "r²SCAN_gap_with_the_coupling_eV": 2.6, "valence_top_at": "zone-boundary point k = (0, 0.5, 0)", "conduction_bottom_at": "Γ", "valence_spin_splitting_meV": 0, "valence_spin_splitting_coefficient_α_eV_Å": 0, "conduction_spin_splitting_meV": 0, "conduction_spin_splitting_coefficient_α_eV_Å": 0}, "ground_state": {"method": "r²SCAN", "program": "dft", "energy_above_hull_meV_per_atom": 106, "magnetic_order": "none"}, "notes_on_the_results": {"notes": ["Without the coupling, neither edge is a threefold level that lies clear of the other bands, so no split-off energy is given.", "The remaining notes are on the crystal's structure and ground state.", "The crystal's relaxation moved far from the starting structure."]}, "run_times": {"this_property": ["r²SCAN+SOC single point with band energies (13 atoms, 40 k-points, with a search for the band edges over many further k-points): 16 s on 16 vCPUs (AMD EPYC)."]}}